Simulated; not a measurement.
{"formula": "Eu2H2BrCl", "space_group": "P4mm", "property": "Bader charges", "method": {"name": "r²SCAN, with Bader's analysis of the density", "program": "our DFT code", "known_error": "In our tests on over 100 crystals, our DFT code's and VASP's mean charges of an element differed by 0.01 e in the median, and by about 0.3 e at most, in perchlorates, where our DFT code's match a calculation with all the electrons."}, "notes": ["A Bader charge is not an oxidation state: in a salt it's usually smaller, and in an alloy it also counts how the atoms share the space.", "Our own script averages the atoms' charges, and gives any maximum of the density on a bond between two like atoms of a non-metal or metalloid to those atoms.", "The remaining notes are on the crystal's structure and ground state.", "r²SCAN can make the volume of a compound of divalent Eu 5% too small.", "r²SCAN puts europium's filled 4f states too high, so the real gap may be much wider than r²SCAN's.", "r²SCAN can choose the wrong magnetic order, or give one to a crystal that really has none."], "structure": {"cell": {"a": 4.062, "c": 7.192}, "sites": [["Eu", "1a", 0, 0, 0], ["Eu", "1b", 0.5, 0.5, 0.3803], ["H", "2c", 0.5, 0, 0.1949], ["Br", "1a", 0, 0, 0.5525], ["Cl", "1b", 0.5, 0.5, 0.8607]], "relaxed_in": "r²SCAN", "starting_structure": "a calculated one from the Open Quantum Materials Database"}, "values": {"mean_charges_e": {"Eu": 1.5, "H": -0.7, "Br": -0.78, "Cl": -0.82}, "mean_basin_volumes_Å3": {"Eu": 19.7, "H": 9.9, "Br": 31.6, "Cl": 27.7}}, "ground_state": {"method": "r²SCAN", "program": "our DFT code", "energy_above_hull_meV_per_atom": 6, "magnetic_order": "ferromagnetic"}, "run_times": {"this_property": ["Our DFT code, r²SCAN single point with Bader charges (6 atoms, 864 k-points, spin-polarised): 2.9 min on 4 vCPUs (Intel Xeon)."]}}